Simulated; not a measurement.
{"formula": "SrMg2Ga2N4", "space_group": "Cm", "property": "surface energy and band edges", "of": {"face": "(4 0 -1)", "terminations": ["Ga, with MgN at 0.34 Å beneath it as cut", "Mg, with Ga at 0.17 Å beneath it as cut"]}, "method": {"name": "r²SCAN on a slab", "program": "dft"}, "notes": ["The slab's two sides differ, so its energy and stress are their means, and any pair of numbers is in the order of the terminations.", "The slab is bare and stoichiometric. A learned potential (PET-OMat) chose its cut.", "The remaining notes are on the crystal's structure and ground state.", "The gap in r²SCAN is typically 20 to 30% too narrow, by our tests."], "caution": "Some of these results are doubtful; see the notes after them.", "values": {"mean_surface_energy_J_per_m2": null, "ionisation_energy_eV": null, "electron_affinity_eV": null}, "structure": {"cell": {"a": 11.745, "b": 3.339, "c": 8.31, "beta": 134.86}, "sites": [["Sr", "2a", 0, 0, 0], ["Mg", "2a", 0.1823, 0, 0.5488], ["Mg", "2a", 0.6424, 0, 0.8178], ["Ga", "2a", 0.3727, 0, 0.1779], ["Ga", "2a", 0.8181, 0, 0.4563], ["N", "2a", 0.2605, 0, 0.8577], ["N", "2a", 0.4048, 0, 0.6373], ["N", "2a", 0.5976, 0, 0.3474], ["N", "2a", 0.785, 0, 0.1925]], "relaxed_in": "r²SCAN", "starting_structure": "a calculated one from the Materials Project", "slab": {"atoms": 54, "thickness_A": 15.8, "surface_cell": {"a": 3.34, "b": 13.26, "gamma": 97.2}}}, "ground_state": {"method": "r²SCAN", "program": "dft", "energy_above_hull_meV_per_atom": 0, "magnetic_order": "none"}, "notes_on_the_results": {"notes": ["As cut, the slab has an electric field inside, from a polar cut or from charge that passes between its sides, and it wasn't relaxed. Another termination of this face needn't have one. Such a field tilts a slab's levels, and makes its energy depend on its thickness. So its figures are unreliable, and none is given as a value.", "The cut breaks 9.1 Sr–N (2.72 to 3.00 Å), 4.6 Ga–N (1.93 to 2.05 Å) and 4.6 Mg–N (2.03 to 2.16 Å) bonds per nm², for the two new faces together."], "on_the_method": {"known_error": "None applies, since it gives no value."}}, "run_times": {"this_property": ["The learned potential PET-OMat, first guess at the structure, which DFT may not use (9 atoms): 11 s on 4 vCPUs (AMD EPYC).", "The learned potential PET-OMat, screening and relaxations of candidate slabs, 5 runs (at most 128 atoms): from 41 s (1 face) to 6.5 min (15 faces) on 16 vCPUs, summing to 10 min.", "r²SCAN single point, 27 runs: from 17 s (18 atoms, 180 k-points) to 5.5 min (90 atoms, 63 k-points, cell with vacuum) on 16 vCPUs, summing to 36 min.", "r²SCAN single point, 7 runs: from 9 s (9 atoms, 108 k-points) to 21 s (18 atoms, 60 k-points) on 4 vCPUs (AMD EPYC), summing to 1.9 min.", "r²SCAN relaxation in a fixed cell, 4 runs (cell with vacuum): from 26 s (54 atoms, 6 k-points, 5 steps) to 83 s (90 atoms, 12 k-points, 6 steps) on 16 vCPUs (AMD EPYC), summing to 3.0 min.", "r²SCAN single point (9 atoms, 135 k-points): 9 s on 4 vCPUs (Intel Xeon).", "r²SCAN single point (18 atoms, 972 k-points): 74 s on 16 vCPUs (AMD EPYC).", "r²SCAN single point with band energies, 2 runs (90 atoms, bands at 20 k-points, cell with vacuum): 2.3 min (9 k-points) and 2.7 min (20 k-points) on 16 vCPUs (AMD EPYC).", "r²SCAN single point with band energies, 2 runs (9 atoms, bands at 1 k-point): 8 s (81 k-points) and 8 s (72 k-points) on 4 vCPUs (AMD EPYC).", "HSE06 single point with band energies (9 atoms, 81 k-points, bands at 1 k-point): 14 s on 16 vCPUs (AMD EPYC).", "HSE06 single point, 2 runs (cell with vacuum): 94 s (63 atoms, 4 k-points) and 2.6 min (54 atoms, 6 k-points) on 16 vCPUs (AMD EPYC).", "Together these used 16 vCPU-hours.", "These runs were for 8 cuts of its faces together."]}}